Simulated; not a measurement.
{"formula": "CuZn2AlS4", "space_group": "I-42m", "property": "point defect", "of": {"defect": "Ni on Zn's site"}, "method": {"name": "DD-RSH-CAM supercell at one k-point, with the atoms held where r²SCAN left them after a search in PBEsol, and corrected for its size", "program": "VASP 6.6.1, with our DFT code for the band gap and the permittivities, and pydefect 0.10.1 for the correction", "known_error": "Only four levels of V to Ni in semiconductors were checked, which were 0.5 eV from measured ones on average and up to 1.2."}, "notes": ["Where Ni has a partly filled d or f shell, its levels are less sure, since its structures and spins are r²SCAN's, and a hybrid too can misplace such a shell.", "An electron that might trap itself beside it wasn't sought. Only the nearest neighbours are listed, so longer bonds may be left out.", "The remaining notes are on the crystal's structure and ground state.", "r²SCAN puts Cu's and Ag's filled d levels too high, so such a compound's gap is typically 0.6 to 1.1 eV too narrow, and can close."], "caution": "Some of these results are doubtful; see the notes after them.", "structure": {"cell": {"a": 5.343, "c": 10.63}, "sites": [["Cu", "2a", 0, 0, 0], ["Zn", "4d", 0, 0.5, 0.25], ["Al", "2b", 0, 0, 0.5], ["S", "8i", 0.2463, 0.2463, 0.3786]], "relaxed_in": "r²SCAN", "starting_structure": "a calculated one, made by putting other elements into a structure from the Materials Project or the Crystallography Open Database and relaxing it with the learned potential PET-OMat"}, "values": {"host_band_gap_eV": 3.94, "stable_charges": [1, 0, -1], "transition_levels": [{"charges": "+1/0", "above_valence_band_eV": 0.88, "below_conduction_band_eV": 3.06}, {"charges": "0/-1", "above_valence_band_eV": 3.4, "below_conduction_band_eV": 0.54}]}, "ground_state": {"method": "r²SCAN", "program": "our DFT code", "energy_above_hull_meV_per_atom": 1, "magnetic_order": "none"}, "notes_on_the_results": {"notes": ["Charges from +4 to −2 were calculated, in a supercell of 48 atoms whose images lie 10.0 Å apart. There, at one mean-value k-point, away from Γ, VASP relaxed 29 defect structures with PBEsol, and then, with r²SCAN, the best at each charge that the defect held. A relaxation stops, often at its first step in the second functional, once it is predicted to gain under 4 meV more in the first or 8 meV in the second, and that gain is counted. One that runs out of steps may have up to 50 meV left. The size correction (after Kumagai and Oba) uses a static permittivity of 8.3.", "VASP then ran DD-RSH-CAM on five of the defect's structures and on the perfect cell, with the atoms held. Those are the states that were stable in r²SCAN or might become so, and the hybrid hasn't tested any other charge. The valence-band top is the perfect cell's highest level, moved by r²SCAN's step from its k-point to the true top, and the gap of 3.9 eV is DD-RSH-CAM's by our DFT code. DD-RSH-CAM's share of exact exchange falls from 100% at short range to 18% at long range, which is the inverse of the crystal's electronic permittivity, and is half way between at 0.4 Å. In our tests DD-RSH-CAM gives Cu₂O its measured gap, but makes those of CuCl, CuBr and CuI 0.5 to 0.8 eV too wide.", "As the Fermi level rises through the gap, the defect's charge goes from +1 to 0, then −1. (+1/0) lies 0.88 eV above the valence-band top and 3.06 eV below the conduction-band bottom. (0/−1) lies 3.40 eV above the valence-band top and 0.54 eV below the conduction-band bottom.", "Counting from the valence-band top, the study from r²SCAN's energies, in HSE06's gap of 3.1 eV, has (+1/0) at 0.52 eV; (0/−1) at 1.92 eV. That puts (+1/0) 2.56 eV and (0/−1) 1.16 eV below HSE06's conduction-band bottom.", "At a charge of 0, with two unpaired electrons and 96% of the atoms' spin on one Ni, it has 4 S at 2.29 Å, where Zn had 4 S at 2.33 Å. At a charge of −1, with one unpaired electron and 98% of the atoms' spin on one Ni, it has 4 S at 2.28 Å, where Zn had 4 S at 2.33 Å. At a charge of +1, with three unpaired electrons and 94% of the atoms' spin on one Ni and one Cu, it has 4 S at 2.26 Å, where Zn had 4 S at 2.33 Å.", "In DD-RSH-CAM some of the charge is in a band at a charge of +2, so that state is left out.", "At a charge of +1, DD-RSH-CAM leaves a force of 1.1 eV/Å, net of any in the perfect cell, on an atom, so that state might gain up to some tenths of an eV by relaxing."]}, "run_times": {"this_property": ["Our DFT code, r²SCAN DFPT permittivity and Born charges with their ground state (8 atoms, 5×5×5 k-mesh, further k-points of its own for the field's response): 48 s on 4 vCPUs (Intel Xeon Platinum 8259CL).", "Our DFT code, RPA@r²SCAN dielectric matrix at one q-point with its ground state (8 atoms, 4 k-points, 633 empty bands, 150 eV screening cutoff): 10 s on 16 vCPUs (AMD EPYC).", "Our DFT code, DD-RSH-CAM single point (8 atoms, 75 k-points): 26 s on 16 vCPUs (Intel Xeon).", "Our DFT code, r²SCAN single point (8 atoms, 75 k-points): 4 s on 4 vCPUs (AMD EPYC).", "Our DFT code, HSE06 single point (8 atoms, 75 k-points): 24 s on 16 vCPUs (AMD EPYC).", "Our DFT code, r²SCAN single point with band energies (8 atoms, 147 k-points, bands at 4 k-points): 7 s on 4 vCPUs (AMD EPYC).", "Our DFT code, r²SCAN DFPT Γ-point phonons, permittivity and Born charges with their ground state (8 atoms, 5×5×5 k-mesh, further k-points of its own for the field's response): 45 s on 4 vCPUs (AMD EPYC 9R45).", "pydefect, finite-size charge corrections, 35 runs: 2 to 3 s each on 4 vCPUs, summing to 84 s.", "Its runs, timed or not, include those on the perfect crystal, and the semilocal search for the defect's structures."]}}